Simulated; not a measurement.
{"formula": "Na2CoCl4", "space_group": "Pnma", "property": "altermagnetism and spin splitting", "method": {"name": "r²SCAN+U (U = 2.3 eV on Co)", "program": "dft", "known_error": "Its classing of a given order agreed with a second analysis for all 137 antiferromagnets in our tests, so it is as sure as the calculated order and structure."}, "notes": ["These values belong to the calculated collinear order, which may well not be the real one, and another order would have others.", "In the calculated order, spins are opposed in all of the Co–Co pairs at 4.86 Å and in none at 6.40 Å. The real crystal's pattern can be another.", "The remaining notes are on the crystal's structure and ground state.", "In our tests on five chlorides and bromides, the gap in r²SCAN with a U was up to 1.5 eV too narrow.", "r²SCAN+U can choose the wrong magnetic order, or give one to a crystal that really has none."], "caution": "Some of these results are doubtful; see the notes after them.", "structure": {"cell": {"a": 13.681, "b": 8.031, "c": 6.403}, "sites": [["Na", "4a", 0, 0, 0], ["Na", "4c", 0.2308, 0.25, 0.4912], ["Co", "4c", 0.4089, 0.25, 0.9102], ["Cl", "4c", 0.0631, 0.25, 0.7321], ["Cl", "4c", 0.4089, 0.25, 0.2646], ["Cl", "8d", 0.1658, 0.5247, 0.2598]], "relaxed_in": "r²SCAN+U (U = 2.3 eV on Co)", "starting_structure": "a calculated one from the Materials Project"}, "values": {"is_altermagnet": false, "largest_spin_moment_within_a_sphere_μB": 2.59, "best_other_order_less_best_altermagnet_meV_per_magnetic_atom": -0.4}, "ground_state": {"method": "r²SCAN+U", "program": "dft", "energy_above_hull_meV_per_atom": 6, "magnetic_order": "antiferromagnetic", "kind_of_order_is_decided_in_this_method": false}, "notes_on_the_results": {"notes": ["It isn't an altermagnet, since an inversion takes one spin's atoms to the other's, which makes the two spins' bands the same at every k-point. Of the orders that were searched, the best altermagnet lies within 0.5 meV per Co of it, which is too close to rank. That compares the best order of each sort on the structure and k-points of the search's rougher runs, and so leaves out what each gains by relaxing.", "The remaining notes are on the crystal's structure and ground state.", "The magnetic order is undecided, since the lowest states are too close to rank with confidence.", "The gap depends on the order: in r²SCAN+U and on the same k-points, another state, with a net moment of 3.0 μB per formula unit, has a gap that is 0.11 eV narrower."]}}